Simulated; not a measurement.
{"formula": "CuZn2GaSe4", "space_group": "I-42m", "property": "relaxed structure and formation energy", "method": {"name": "r²SCAN", "program": "dft", "known_error": "On compounds other than oxides and halides in our tests, it missed measured formation enthalpies by 0.06 eV per atom and volumes by 1.6% on average. Its competing phases and elements may have used any of our builds. Put on one zero, their energies agreed within 0.13 meV per atom in nine of ten, but about one magnetic run in fifty ended in another state."}, "notes": ["A learned potential took the relaxation's first steps, and DFT finished it. No distortion of lower symmetry was looked for, except any that an order of spins or orbitals brings, so the crystal may be unstable against one.", "The hull is built from a list of measured and predicted phases of these elements, in the same method. Most of those were relaxed by a learned potential and then loosely by DFT, which in a few left the potential's cell as it was.", "In our tests the cohesive energies of 22 transition metals missed by 0.4 eV per atom on average, and a compound carries its elements' errors in proportion.", "The formation energy is relative to fcc Cu, hcp Zn, α-Ga and trigonal Se.", "The relaxed crystal is itself among the listed phases, one from the Materials Project.", "r²SCAN puts Cu's and Ag's filled d levels too high, so such a compound's gap is typically 0.6 to 1.1 eV too narrow, and can close."], "structure": {"cell": {"a": 5.641, "c": 11.197}, "sites": [["Cu", "2a", 0, 0, 0], ["Zn", "4d", 0, 0.5, 0.25], ["Ga", "2b", 0, 0, 0.5], ["Se", "8i", 0.2492, 0.2492, 0.1226]], "relaxed_in": "r²SCAN", "before_relaxation": {"source": "a calculated one from the Materials Project", "space_group": "I-42m", "cell": {"a": 5.707, "c": 11.364}, "sites": [["Cu", "2a", 0, 0, 0], ["Zn", "4d", 0, 0.5, 0.25], ["Ga", "2b", 0, 0, 0.5], ["Se", "8i", 0.2487, 0.2487, 0.1229]]}}, "values": {"formation_energy_eV_per_atom": -0.709, "energy_above_hull_meV_per_atom": 4, "cohesive_energy_eV_per_atom": 3.18, "band_gap_eV": 1.04, "gap_is_direct": true, "least_direct_gap_eV": 1.04, "density_g_per_cm3": 5.41, "volume_Å3_per_atom": 22.27, "magnetic_order": "none", "dimensions_of_bonding": 3, "is_polar": false, "nearest_neighbours_Å": {"Cu–Se": 2.42, "Ga–Se": 2.43, "Zn–Se": 2.45}, "neighbours": {"Cu": "4 Se at 2.42 Å [CuSe₄ tetrahedron]", "Zn": "4 Se at 2.45 Å [ZnSe₄ tetrahedron]", "Ga": "4 Se at 2.43 Å [GaSe₄ tetrahedron]", "Se": "1 Cu at 2.42 Å, 1 Ga at 2.43 Å and 2 Zn at 2.45 Å"}, "shortest_distances_of_other_pairs_Å": {"Cu–Zn": 3.97, "Zn–Ga": 3.97, "Cu–Ga": 3.99, "Zn–Zn": 3.99}, "lowest_mixture_of_other_formulas": [{"formula": "ZnSe", "space_group": "F-43m", "share_of_atoms": 0.5, "formation_energy_eV_per_atom": -0.851, "structure_is_from": "the Materials Project"}, {"formula": "CuGaSe2", "space_group": "I-42d", "share_of_atoms": 0.5, "formation_energy_eV_per_atom": -0.575, "structure_is_from": "the Materials Project"}], "energy_above_that_mixture_meV_per_atom": 4}, "notes_on_the_results": {"notes": ["Through its 4 Se, Cu shares corners with 8 Zn and 4 Ga. Through its 4 Se, Zn shares corners with 4 Cu, 4 Zn (Zn–Se–Zn 109°) and 4 Ga. Through its 4 Se, Ga shares corners with 4 Cu and 8 Zn.", "Learned potentials relaxed some other structures of this formula and put them higher, and DFT didn't calculate them. The nearest is in space group R3m, and is estimated to lie about 100 meV per atom higher.", "No moments survive from a start with parallel spins.", "The band gap is direct, at Γ."]}, "run_times": {"relaxation_and_ground_state": ["r²SCAN single point, 2 runs (8 atoms): 11 s (75 k-points, spin-polarised) and 12 s (200 k-points) on 4 vCPUs (Intel Xeon 6975P-C).", "r²SCAN relaxation (8 atoms, 75 k-points, 4 steps): 12 s on 4 vCPUs (Intel Xeon 6975P-C).", "r²SCAN single point with band energies, 2 runs (8 atoms, 75 k-points): 10 s (bands at 3 k-points) and 13 s (bands at 38 k-points) on 4 vCPUs (Intel Xeon 6975P-C).", "Together these used 3.9 vCPU-minutes."]}}